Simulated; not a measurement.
{"formula": "IrSi64", "space_group": "R-3m", "property": "relaxed structure and formation energy", "method": {"name": "r²SCAN", "program": "dft", "known_error": "On alloys and other crystals with few anions or none in our tests, it missed measured formation enthalpies by 0.05 eV per atom and volumes by 1.5% on average. Its competing phases and elements may have used any of our builds. Put on one zero, their energies agreed within 0.13 meV per atom in nine of ten, but about one magnetic run in fifty ended in another state."}, "notes": ["A learned potential took the relaxation's first steps, and DFT finished it. No distortion of lower symmetry was looked for, except any that an order of spins or orbitals brings, so the crystal may be unstable against one.", "The values with spin–orbit coupling rest on a further run, with no atom moved. All the others leave it out.", "The hull is built from a list of measured and predicted phases of these elements, in the same method. Most of those were relaxed by a learned potential and then loosely by DFT, which in a few left the potential's cell as it was.", "In our tests the cohesive energies of 22 transition metals missed by 0.4 eV per atom on average, and a compound carries its elements' errors in proportion.", "The states at the Fermi level are averaged over about 0.1 eV.", "A label such as Si1 counts that element's sites, in the structure's order.", "The formation energy is relative to fcc Ir and diamond Si.", "Our list of phases has no other structure of this formula, so none was compared."], "values": {"formation_energy_eV_per_atom": 0.031, "energy_above_hull_meV_per_atom": 58, "cohesive_energy_eV_per_atom": 4.67, "band_gap_eV": 0.0, "states_at_fermi_level_per_eV_per_atom": 0.14, "unenhanced_sommerfeld_coefficient_mJ_per_K2_per_mol_of_atoms": 0.33, "density_g_per_cm3": 2.54, "volume_Å3_per_atom": 20.04, "magnetic_order": "none", "formation_energy_with_spin_orbit_eV_per_atom": 0.032, "band_gap_with_spin_orbit_eV": 0.0, "states_at_fermi_level_with_spin_orbit_per_eV_per_atom": 0.14, "dimensions_of_bonding": 3, "is_polar": false, "nearest_neighbours_Å": {"Si–Si": 2.32, "Ir–Si": 2.38}, "neighbours": {"Ir": "6 Si at 2.38 Å", "Si1, Si2, Si3, Si4, Si5, Si7, Si8, Si9 and Si10": "4 Si at 2.32 to 2.38 Å [tetrahedron]", "Si6": "4 Si (1 at 2.32, 1 at 2.34 and 2 at 2.50 Å) and 1 Ir at 2.38 Å"}, "lowest_mixture_of_other_formulas": [{"formula": "Si", "share_of_atoms": 0.959}, {"formula": "Ir3Si5", "space_group": "P2_1/c", "share_of_atoms": 0.041, "formation_energy_eV_per_atom": -0.666, "structure_is_from": "the Materials Project"}], "energy_above_that_mixture_meV_per_atom": 58}, "structure": {"cell": {"a": 15.427, "c": 18.962}, "sites": [["Ir", "3a", 0, 0, 0], ["Si", "6c", 0, 0, 0.185], ["Si", "6c", 0, 0, 0.3105], ["Si", "18h", 0.083, 0.917, 0.3538], ["Si", "18h", 0.0831, 0.9169, 0.4785], ["Si", "18h", 0.0846, 0.9154, 0.8526], ["Si", "18h", 0.0873, 0.9127, 0.9761], ["Si", "18h", 0.1659, 0.8341, 0.6428], ["Si", "18h", 0.1664, 0.8336, 0.1482], ["Si", "36i", 0.0002, 0.2501, 0.6867], ["Si", "36i", 0.0006, 0.251, 0.8109]], "relaxed_in": "r²SCAN", "before_relaxation": {"source": "a calculated one from the Open Quantum Materials Database", "space_group": "R-3m", "cell": {"a": 15.489, "c": 19.03}, "sites": [["Ir", "3a", 0, 0, 0], ["Si", "6c", 0, 0, 0.1843], ["Si", "6c", 0, 0, 0.3099], ["Si", "18h", 0.0828, 0.9172, 0.3536], ["Si", "18h", 0.083, 0.917, 0.4783], ["Si", "18h", 0.0847, 0.9153, 0.8526], ["Si", "18h", 0.0877, 0.9123, 0.9761], ["Si", "18h", 0.1658, 0.8342, 0.6422], ["Si", "18h", 0.1665, 0.8335, 0.1488], ["Si", "36i", 0.0003, 0.2502, 0.6864], ["Si", "36i", 0.0007, 0.2511, 0.8107]]}}, "notes_on_the_results": {"notes": ["No moments survive from a start with parallel spins.", "Its Fermi level lies about 0.1 eV below a gap of about 0.4 eV, with 1 hole between them for every 65 atoms."]}, "run_times": {"relaxation_and_ground_state": ["The learned potential PET-MAD, first guess at the structure, which DFT may not use (65 atoms): 21 s on 4 vCPUs (AMD EPYC).", "r²SCAN single point, 5 runs (65 atoms): from 14 s (32 k-points, light settings) to 63 s (196 k-points, spin-polarised) on 16 vCPUs (AMD EPYC), summing to 2.8 min.", "r²SCAN relaxation (65 atoms, 32 k-points, 5 steps): 27 s on 16 vCPUs (AMD EPYC).", "r²SCAN single point with band energies (65 atoms, 54 k-points, bands at 42 k-points): 40 s on 16 vCPUs (AMD EPYC).", "r²SCAN single point with density of states (65 atoms, 3×3×3 k-mesh, 6×6×6 k-mesh for the density of states): 40 s on 16 vCPUs (AMD EPYC).", "r²SCAN+SOC single point with density of states (65 atoms, 3×3×3 k-mesh, 6×6×6 k-mesh for the density of states): 95 s on 16 vCPUs (AMD EPYC).", "Together these used 1.7 vCPU-hours."]}}